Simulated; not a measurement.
{"formula": "NiNb2O6", "space_group": "C2/m", "property": "magnetic ground state among collinear orders", "method": {"name": "r²SCAN+U (U = 2.4 eV on Ni)", "program": "dft", "known_error": "On oxides and halides with a U in our tests, it told rightly whether a magnet has a net moment or is an antiferromagnet in 158 of 184, missed measured ordered moments by 0.3 μB on average, and gave an order to 10 of 11 that really have none. Its competing phases and elements may have used one too. Put on one zero, their energies agreed within 0.13 meV per atom in nine of ten, but about one magnetic run in fifty ended in another state."}, "notes": ["The moments are spins alone, and a site's is that within a sphere whose radius is about 0.4 of its atom's shortest bond.", "In our tests on oxides of divalent Mn or Ni, the gap in r²SCAN with a U was mostly too narrow, by up to 1.8 eV."], "caution": "Some of these results are doubtful; see the notes after them.", "values": {"magnetic_order": "antiferromagnetic", "kind_of_order_is_decided_in_this_method": true, "net_moment_μB_per_formula_unit": 0.0, "site_moments_μB": {"Ni": [1.69, -1.69]}, "list_of_orders": [{"order": "the ground state's order (spins opposed in all of the Ni–Ni pairs at 2.97 Å, all at 4.72 Å, all at 5.67 Å and all at 6.29 Å)", "energy_meV_per_magnetic_atom": -9.8}, {"order": "spins opposed in all of the Ni–Ni pairs at 2.97 Å, none at 4.72 Å, none at 5.67 Å and all at 6.29 Å", "energy_meV_per_magnetic_atom": -9.6}, {"order": "spins opposed in all of the Ni–Ni pairs at 2.97 Å, all at 4.72 Å, none at 5.67 Å and none at 6.29 Å", "energy_meV_per_magnetic_atom": -8.4}, {"order": "spins opposed in all of the Ni–Ni pairs at 2.97 Å, none at 4.72 Å, all at 5.67 Å and none at 6.29 Å", "energy_meV_per_magnetic_atom": -8.2}, {"order": "parallel spins", "energy_meV_per_magnetic_atom": 0}]}, "structure": {"cell": {"a": 9.07, "b": 6.591, "c": 7.371, "beta": 112.35}, "sites": [["Ni", "4i", 0.3407, 0, 0.8377], ["Nb", "2a", 0, 0, 0], ["Nb", "2c", 0, 0, 0.5], ["Nb", "4i", 0.3457, 0, 0.3155], ["O", "4g", 0, 0.2908, 0], ["O", "4i", 0.1057, 0, 0.3011], ["O", "4i", 0.2332, 0, 0.0396], ["O", "4i", 0.4327, 0, 0.6236], ["O", "8j", 0.1571, 0.2003, 0.6593]], "relaxed_in": "r²SCAN+U (U = 2.4 eV on Ni)", "starting_structure": "a calculated one from the Materials Project"}, "ground_state": {"method": "r²SCAN+U", "program": "dft", "energy_above_hull_meV_per_atom": 65}, "notes_on_the_results": {"notes": ["By their coarse meshes of k-points, the list's energies can be several meV off.", "The crystal lies 65 meV per atom above another structure of this formula, a measured one (COD 2002316) in space group Pbcn.", "Spins are opposed in all of the Ni–Ni pairs at 2.97 Å. The spins form alternating (001) layers, 2.2 to 4.6 Å apart.", "This is the lowest state found from 13 collinear starts. The list's distances and energies, per Ni, are from rougher runs with fewer k-points, on the structure relaxed from parallel spins. With the full k-points, and relaxed only where that promised a gain, this state lies 9.8 meV per Ni below parallel spins. Relaxing this order promised next to no gain, so its structure is the one to which the parallel start relaxed. The list leaves out further states, from −5.5 up."]}}